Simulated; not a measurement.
{"formula": "Hf3NbZn8", "space_group": "P3m1", "property": "Bader charges", "method": {"name": "r²SCAN, with Bader's analysis of the density", "program": "our DFT code", "known_error": "In our tests on over 100 crystals, our DFT code's and VASP's mean charges of an element differed by 0.01 e in the median, and by about 0.3 e at most, in perchlorates, where our DFT code's match a calculation with all the electrons."}, "notes": ["Sites are numbered by element in the order of the structure's list, and are given only where an element's atoms differ by 0.05 e or more.", "A Bader charge is not an oxidation state: in a salt it's usually smaller, and in an alloy it also counts how the atoms share the space.", "Our own script averages the atoms' charges, and gives any maximum of the density on a bond between two like atoms of a non-metal or metalloid to those atoms.", "Electrons between the atoms, as in an electride, count as an atom's unless the density has a maximum there.", "The values leave out spin–orbit coupling.", "The remaining notes are on the crystal's structure and ground state.", "r²SCAN can give a metal moments that are too large, or that the real one lacks, and can choose the wrong order."], "caution": "The crystal's structure or ground state is in some doubt; see the notes after the results.", "structure": {"cell": {"a": 5.145, "c": 8.259}, "sites": [["Hf", "1a", 0, 0, 0], ["Hf", "1a", 0, 0, 0.3717], ["Hf", "1b", "1/3", "2/3", 0.511], ["Nb", "1b", "1/3", "2/3", 0.8718], ["Zn", "1c", "2/3", "1/3", 0.4378], ["Zn", "1c", "2/3", "1/3", 0.9378], ["Zn", "3d", 0.4944, 0.5056, 0.1863], ["Zn", "3d", 0.8382, 0.1618, 0.691]], "relaxed_in": "r²SCAN", "starting_structure": "a calculated one from the Alexandria database"}, "values": {"mean_charges_e": {"Hf": 1.16, "Nb": 0.49, "Zn": -0.49}, "charges_of_unlike_sites_e": {"Hf1": 1.23, "Hf2": 1.1, "Hf3": 1.14, "Zn1": -0.52, "Zn2": -0.37, "Zn3": -0.53, "Zn4": -0.5}, "mean_basin_volumes_Å3": {"Hf": 16.3, "Nb": 18.2, "Zn": 15.3}}, "ground_state": {"method": "r²SCAN", "program": "our DFT code", "energy_above_hull_meV_per_atom": 12, "magnetic_order": "ferromagnetic", "kind_of_order_is_decided_in_this_method": false}, "notes_on_the_results": {"notes": ["The remaining notes are on the crystal's structure and ground state.", "The magnetic order is undecided, since the lowest states are too close to rank with confidence."]}, "run_times": {"this_property": ["Our DFT code, r²SCAN single point with Bader charges (12 atoms, 576 k-points, spin-polarised): 5.2 min on 16 vCPUs (AMD EPYC)."]}}